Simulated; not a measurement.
{"formula": "RbAgAl2Br8", "space_group": "P-3", "property": "Bader charges", "method": {"name": "r²SCAN+rVV10, with Bader's analysis of the density", "program": "our DFT code", "known_error": "In our tests on over 100 crystals, our DFT code's and VASP's mean charges of an element differed by 0.01 e in the median, and by about 0.3 e at most, in perchlorates, where our DFT code's match a calculation with all the electrons."}, "notes": ["Sites are numbered by element in the order of the structure's list, and are given only where an element's atoms differ by 0.05 e or more.", "A Bader charge is not an oxidation state: in a salt it's usually smaller, and in an alloy it also counts how the atoms share the space.", "Our own script averages the atoms' charges, and gives any maximum of the density on a bond between two like atoms of a non-metal or metalloid to those atoms.", "The remaining notes are on the crystal's structure and ground state.", "r²SCAN+rVV10 puts Cu's and Ag's filled d levels too high, so such a compound's gap is typically 1 to 2 eV too narrow, and can close."], "structure": {"cell": {"a": 6.674, "c": 9.623}, "sites": [["Rb", "1a", 0, 0, 0], ["Ag", "1b", 0, 0, 0.5], ["Al", "2d", "1/3", "2/3", 0.248], ["Br", "2d", "1/3", "2/3", 0.0085], ["Br", "6g", -0.0002, 0.3398, 0.3212]], "relaxed_in": "r²SCAN+rVV10", "starting_structure": "a calculated one from the Alexandria database"}, "values": {"mean_charges_e": {"Rb": 0.89, "Ag": 0.56, "Al": 2.36, "Br": -0.77}, "charges_of_unlike_sites_e": {"Br1": -0.81, "Br2": -0.76}, "mean_basin_volumes_Å3": {"Rb": 31.1, "Ag": 20.0, "Al": 5.3, "Br": 38.7}}, "ground_state": {"method": "r²SCAN+rVV10", "program": "our DFT code", "energy_above_hull_meV_per_atom": 0, "magnetic_order": "none"}, "run_times": {"this_property": ["Our DFT code, r²SCAN+rVV10 single point with Bader charges (12 atoms, 150 k-points): 13 s on 16 vCPUs (Intel Xeon)."]}}